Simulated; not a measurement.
{"formula": "Ca2(AsO4)Cl", "space_group": "Pbcm", "property": "spin–orbit splittings at the band edges", "method": {"name": "r²SCAN with spin–orbit coupling", "program": "dft", "known_error": "In our tests on 11 semiconductors with no atom heavier than tellurium, r²SCAN's split-off energies were typically 5% under the measured ones (in Carrier and Wei, arXiv:cond-mat/0403409), while its gaps are usually too narrow, and its spin splittings have had only one test against measurement (Sakano et al., arXiv:1205.3005)."}, "notes": ["The bands, and so the gap, were made self-consistent with spin–orbit coupling, with no atom moved.", "The crystal has an inversion, which with time reversal keeps every level twofold, so no band's spins are split.", "Coordinates of k are in the reciprocal axes of the conventional cell.", "The remaining notes are on the crystal's structure and ground state.", "The gap in r²SCAN is typically 20 to 30% too narrow, by our tests."], "structure": {"cell": {"a": 6.304, "b": 7.102, "c": 11.028}, "sites": [["Ca", "4c", 0.1238, 0.25, 0], ["Ca", "4d", 0.3606, 0.5241, 0.25], ["As", "4c", 0.6275, 0.25, 0], ["O", "8e", 0.2101, 0.5667, 0.0281], ["O", "8e", 0.4676, 0.2361, 0.6231], ["Cl", "4d", 0.009, 0.8036, 0.25]], "relaxed_in": "r²SCAN", "starting_structure": "a measured one from the Crystallography Open Database"}, "values": {"r²SCAN_gap_without_the_coupling_eV": 4.86, "r²SCAN_gap_with_the_coupling_eV": 4.86, "valence_top_at": "zone-boundary point k = (0.5, 0, 0)", "conduction_bottom_at": "Γ", "valence_spin_splitting_meV": 0, "valence_spin_splitting_coefficient_α_eV_Å": 0, "conduction_spin_splitting_meV": 0, "conduction_spin_splitting_coefficient_α_eV_Å": 0}, "ground_state": {"method": "r²SCAN", "program": "dft", "energy_above_hull_meV_per_atom": 0, "magnetic_order": "none"}, "notes_on_the_results": {"notes": ["Without the coupling, neither edge is a threefold level that lies clear of the other bands, so no split-off energy is given."]}, "run_times": {"this_property": ["r²SCAN+SOC single point with band energies (32 atoms, 24 k-points, with a search for the band edges over many further k-points): 39 s on 16 vCPUs (AMD EPYC)."]}}